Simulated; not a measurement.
{"formula": "La3ReO6Cl3", "space_group": "P6_3/m", "property": "magnetic ground state among collinear orders", "method": {"name": "r²SCAN", "program": "dft", "known_error": "On insulators without a U in our tests, it told rightly whether a magnet has a net moment or is an antiferromagnet in 124 of 135, missed measured ordered moments by 0.4 μB on average, and gave an order to 9 of 22 that really have none. Its competing phases and elements may have used any of our builds. Put on one zero, their energies agreed within 0.13 meV per atom in nine of ten, but about one magnetic run in fifty ended in another state."}, "notes": ["The moments are spins alone, and a site's is that within a sphere whose radius is about 0.4 of its atom's shortest bond. That holds only a third to three quarters of a 4d or 5d ion's spin.", "The values with spin–orbit coupling rest on a further run, with no atom moved and the spins started along c. All the others leave it out.", "With spin–orbit coupling a gap in r²SCAN is usually too narrow, so it needn't be nearer the real one than the gap without.", "The magnetic orders were compared without spin–orbit coupling, which is strong on Re, and can change which is lowest."], "caution": "Some of these results are doubtful; see the notes after them.", "values": {"magnetic_order": "antiferromagnetic", "kind_of_order_is_decided_in_this_method": true, "net_moment_μB_per_formula_unit": 0.0, "site_moments_μB": {"Re": [0.46, -0.46]}, "with_spin_orbit": {"sizes_of_spin_moments_μB": {"Re": 0.46}}, "without_it_on_the_same_k_points": {"sizes_of_spin_moments_μB": {"Re": 0.46}}, "list_of_orders": [{"order": "the ground state's order (spins opposed in all of the Re–Re pairs at 5.44 Å and half at 6.10 Å)", "energy_meV_per_magnetic_atom": -2.5}, {"order": "parallel spins", "energy_meV_per_magnetic_atom": 0}, {"order": "spins opposed in none of the Re–Re pairs at 5.44 Å and 1/3 at 6.10 Å", "energy_meV_per_magnetic_atom": 0.5}, {"order": "spins opposed in none of the Re–Re pairs at 5.44 Å and 2/3 at 6.10 Å", "energy_meV_per_magnetic_atom": 1.0}]}, "structure": {"cell": {"a": 9.449, "c": 5.44}, "sites": [["La", "6h", 0.4059, 0.0917, 0.25], ["Re", "2c", "1/3", "2/3", 0.25], ["O", "12i", 0.164, 0.5273, 0.0239], ["Cl", "6h", 0.047, 0.8055, 0.25]], "relaxed_in": "r²SCAN", "starting_structure": "a calculated one from the Materials Project"}, "ground_state": {"method": "r²SCAN", "program": "dft", "energy_above_hull_meV_per_atom": 0}, "notes_on_the_results": {"notes": ["By their coarse meshes of k-points, the list's energies can be several meV off.", "Spins are opposed in all of the Re–Re pairs at 5.44 Å and in half at 6.10 Å. The spins form (001) layers 2.7 Å apart, two up and two down.", "This is the lowest state found from six collinear starts. The list's distances and energies, per Re, are from rougher runs with fewer k-points, on the structure relaxed from parallel spins. With the full k-points, and relaxed only where that promised a gain, this state lies 2.5 meV per Re below parallel spins. Relaxing this order promised next to no gain, so its structure is the one to which the parallel start relaxed. The list leaves out further states, from +1.3 up.", "The ground state's band edges weren't searched for again with spin–orbit coupling, so its gap with that may be too wide.", "Without a U, the gap in r²SCAN of a compound with moments on an open d shell can be several times too narrow."]}}